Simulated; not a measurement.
{"formula": "RbSnSb", "space_group": "R3m", "property": "orbital make-up of the electronic states", "method": {"name": "r²SCAN+rVV10, with Löwdin's projections of the states", "program": "our DFT code", "known_error": "In our tests on 61 crystals, our DFT code and VASP agreed within 0.05 eV on a centre and 1 point on a share nine times in ten, but another choice of orbitals often changes a share by 10 to 60% of itself, and typically moves a centre by 0.1 eV, or by 0.3 for an early metal's d and 0.7 for a metal's p."}, "notes": ["Our DFT code projects the states on free atoms' orbitals, made orthogonal by Löwdin's method, and our own script averages over energy, so counts and shares are approximate.", "A shell's centre is the mean energy of the middle 80% of its filled states, over all its element's atoms, and its marks are the means around their 10% and 90% points. Its count includes its share of the bonds, so a formally empty shell has one too.", "Energies are from the valence-band top, and states are counted down to −17 eV. A shell may have gaps between its marks, so its centre is a mean and needn't be a level. Weight in a distant band can pull a mark far out, and the centre too.", "The shares of the highest filled and the lowest empty state are means over any states that are degenerate with them. Those within 0.3 eV can differ, since a flatter band nearby can outweigh that state.", "The rest of the states lies in shells that aren't named, such as most elements' outer s, or in no orbital, as between the atoms. Most metals' empty p shells aren't projected on, so their neighbours' counts and shares take in part of that weight.", "These states are calculated without spin–orbit coupling, which would split Rb 4p, Sb 5p and Sn 5p.", "The remaining notes are on the crystal's structure and ground state.", "Without spin–orbit coupling, a narrow gap in r²SCAN+rVV10 of a compound of Sb, Te, Hg or Tl can be too wide as well as too narrow.", "With spin–orbit coupling a gap in r²SCAN+rVV10 is usually too narrow, so it needn't be nearer the real one than the gap without."], "structure": {"cell": {"a": 4.394, "c": 20.647}, "sites": [["Rb", "3a", 0, 0, 0], ["Sn", "3a", 0, 0, 0.1996], ["Sb", "3a", 0, 0, 0.7974]], "relaxed_in": "r²SCAN+rVV10", "starting_structure": "a calculated one from the Alexandria database"}, "values": {"filled_shells": {"Rb 4p": {"electrons_per_atom": 6.0, "centre_eV": -12.42, "lower_mark_eV": -12.6, "upper_mark_eV": -12.3}, "Sn 5s": {"electrons_per_atom": 1.6, "centre_eV": -6.87, "lower_mark_eV": -10.2, "upper_mark_eV": -2.9}, "Sn 5p": {"electrons_per_atom": 2.6, "centre_eV": -2.43, "lower_mark_eV": null, "upper_mark_eV": -0.9}, "Sb 5s": {"electrons_per_atom": 1.7, "centre_eV": -9.08, "lower_mark_eV": -10.6, "upper_mark_eV": -5.3}, "Sb 5p": {"electrons_per_atom": 3.6, "centre_eV": -2.37, "lower_mark_eV": -5.9, "upper_mark_eV": -0.9}}, "shares_within_0.3_eV_of_the_valence_band_top_percent": {"Sb 5p": 50, "Sn 5p": 32, "Sn 5s": 8, "Sb 5s": 2, "the rest": 9}, "shares_within_0.3_eV_of_the_conduction_band_bottom_percent": {"Sn 5p": 32, "Sb 5p": 20, "Sn 5s": 9, "Sb 5s": 8, "the rest": 31}, "shares_of_the_highest_filled_state_percent": {"Sb 5p": 57, "Sn 5p": 25, "Sn 5s": 12, "the rest": 6}, "shares_of_the_lowest_empty_state_percent": {"Sn 5p": 33, "Sb 5s": 26, "Sn 5s": 17, "Sb 5p": 1, "the rest": 23}}, "ground_state": {"method": "r²SCAN+rVV10", "program": "our DFT code", "energy_above_hull_meV_per_atom": 0, "magnetic_order": "none"}, "notes_on_the_results": {"notes": ["Part of Sn 5p lies far down, among the s bands, which pull its lower mark down to −7.7 eV, so that isn't given as a value.", "The highest energy at which Rb 4p holds most of the states is −12.25 eV, and the next band begins 1.25 eV above that."]}, "run_times": {"this_property": ["Our DFT code, r²SCAN+rVV10 single point with density of states (3 atoms, 8×8×8 k-mesh, 15×15×15 k-mesh for the density of states): 22 s on 16 vCPUs (Intel Xeon)."]}}